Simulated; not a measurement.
{"formula": "Mg6Au5Ge", "space_group": "Cmmm", "property": "electric field gradients and quadrupole couplings", "method": {"name": "r²SCAN", "program": "dft", "known_error": "These runs use's own PAW data, which differ from the ground state's."}, "notes": ["The gradients are for atoms at rest. Vzz is the tensor's principal value of largest size. A coupling is the size of eQVzz/h, for the isotope's tabulated quadrupole moment Q (Stone, IAEA, INDC(NDS)-0833, 2021). A site's number counts its element's sites in the structure's order.", "Spin–orbit coupling is left out, which can move the gradients at and beside Au. In our tests it moved some heavy elements' by next to nothing, and Bi's in Bi₂Se₃ by over half."], "caution": "Some of these results are doubtful; see the notes after them.", "values": {"sites": {"Mg1": {"Vzz_1e21_V_per_m2": 0.32, "asymmetry": 0.96, "isotope": "25Mg", "quadrupole_coupling_size_MHz": 1.54, "highest_NQR_line_MHz": 0.409}, "Mg2": {"Vzz_1e21_V_per_m2": 0.3, "asymmetry": 0.04, "isotope": "25Mg", "quadrupole_coupling_size_MHz": 1.45, "highest_NQR_line_MHz": 0.436}, "Au1": {"Vzz_1e21_V_per_m2": 2.53, "asymmetry": 0.22, "Vzz_axis": "along c", "isotope": "197Au", "quadrupole_coupling_size_MHz": 33.4, "highest_NQR_line_MHz": 16.8}, "Au2": {"Vzz_1e21_V_per_m2": -2.01, "asymmetry": 0.16, "Vzz_axis": "along c", "isotope": "197Au", "quadrupole_coupling_size_MHz": 26.6, "highest_NQR_line_MHz": 13.4}, "Au3": {"Vzz_1e21_V_per_m2": -3.65, "asymmetry": 0.07, "Vzz_axis": "along c", "isotope": "197Au", "quadrupole_coupling_size_MHz": 48.3, "highest_NQR_line_MHz": 24.2}, "Ge": {"Vzz_1e21_V_per_m2": null}}}, "structure": {"cell": {"a": 4.651, "b": 13.984, "c": 6.53}, "sites": [["Mg", "4k", 0, 0, 0.247], ["Mg", "8n", 0, 0.3314, 0.248], ["Au", "2b", 0.5, 0, 0], ["Au", "4i", 0, 0.1654, 0], ["Au", "4j", 0, 0.1671, 0.5], ["Ge", "2c", 0.5, 0, 0.5]], "relaxed_in": "r²SCAN", "starting_structure": "a calculated one from the Alexandria database"}, "ground_state": {"method": "r²SCAN", "program": "dft", "energy_above_hull_meV_per_atom": 43, "magnetic_order": "none"}, "notes_on_the_results": {"notes": ["In 10²¹ V/m², Vzz comes out as −0.19 (asymmetry 0.25) at Ge. That isn't given as a value, since it changes much with the k-points.", "At Au1, a coarser mesh of k-points changes the gradient by 11%.", "At Au2, a coarser mesh of k-points changes the gradient by 10%.", "At Au3, a coarser mesh of k-points changes the gradient by 12%.", "By Löwdin's projections in the DFT code, Au1's d orbitals hold 9.82 electrons, and dxy + dx²−y² − (dxz + dyz)/2 − dz² is +0.01, with z along the axis of Vzz; Au2's d orbitals hold 9.83 electrons, and dxy + dx²−y² − (dxz + dyz)/2 − dz² is 0.00, with z along the axis of Vzz; Au3's d orbitals hold 9.82 electrons, and dxy + dx²−y² − (dxz + dyz)/2 − dz² is −0.01, with z along the axis of Vzz. These counts move charge from anions to cations, so they compare only between sites with like neighbours, and to about 0.03 electron. A positive imbalance makes Vzz more positive, but uneven p orbitals, which aren't counted, often outweigh it.", "The gradient at Au1, Au2 and Au3 is less sure than the known error says. Those of linear gold(I) were 11 to 38% too small, and those of square-planar gold(III) up to 1.9 mm/s off, most of all where the measured one is near zero.", "At Mg1 and Mg2, a coarser mesh of k-points may change the gradient by up to a quarter, or by 0.04 × 10²¹ V/m² where it is small.", "Where the asymmetry is near 1, Vzz's sign and axis say little."]}, "run_times": {"this_property": ["r²SCAN single point with electric field gradients (12 atoms, 900 k-points): 79 s on 4 vCPUs (Intel Xeon).", "r²SCAN single point with electric field gradients on a coarser k-mesh as a check (12 atoms, 432 k-points): 67 s on 4 vCPUs (Intel Xeon).", "r²SCAN single point (12 atoms, 432 k-points): 14 s on 16 vCPUs (AMD EPYC).", "Together these used 13 vCPU-minutes."]}}